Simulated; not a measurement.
{"property": "segregation of a dopant, solute or vacancy to a planar fault", "host": "Ag", "host_structure": "fcc", "fault": "coherent twin boundary on (1 1 1)", "guest": "Si on a site of Ag", "series": ["Guests on sites of Ag at the coherent twin boundary on (1 1 1) in fcc Ag"], "definition": "A segregation energy is that of the cell with the guest at a site, less that with it at the reference, 7.1 Å from the fault's middle. A negative one means that the fault binds the guest.", "method": "r²SCAN in VASP 6.6.1, with plane waves and PAW, in a fixed periodic cell of 168 sites, in which the faults lie 17 Å apart and the guest 10.1 Å from its images. The learned potential PET-MAD, which knows no charge, relaxed 12 starts, with the guest or its neighbours pushed off each site. r²SCAN relaxed every atom, from each ideal site, with no shake to break a start's symmetry. It took the PAW files Ag and Si, and our own optimiser moved the atoms. Any Bader charges are critic2's, on VASP's grid, and any moments are within the PAW spheres. The plane waves had a cutoff of 350 eV, with Gaussian smearing of 0.2 eV, and energies are taken to zero width. It was relaxed on 4×4×1 k-points, and its energy is on 6×6×2. Each final structure was run with and without spin, on the coarser mesh, and the lower state kept. PBEsol and RPBE repeated the main sites as single points on r²SCAN's structures, at 350 and 350 eV. The structures were scaled by 0.987 for PBEsol and 1.026 for RPBE, which brings the pure host to that functional's own volume. There is no spin–orbit coupling, and no vibration or temperature. Neighbours are listed out to 3.54 Å, or to 1.22 times the nearest one's distance if that is more. The clean fault's and the perfect crystal's values are from smaller cells, with their own meshes and cutoffs.", "known_errors": "No segregation energy has been checked directly. The changes that they imply in an intrinsic fault's energy missed their check against four measured alloys of Cu and Ag, with 5 to 10% of solute: all fell, as measured, but the median error was 75% (8 mJ/m²), and the three of Cu fell too far. Wider or longer cells, or denser k-meshes, moved the energies of ten substitutional solutes in nonmagnetic elemental metals by 0.005 eV (5%) on average, and at most by 0.02. Larger cells weren't tried in compounds. A search with three times the starts and no symmetry changed one of 13 cases drawn at random, none of them an interstitial, by over 0.01 eV. That was Ni in TiN, by 0.06, which can leave its site in several directions. A metal's expansion is an estimate, corrected by the finer mesh's stress and a guessed stiffness, and can differ by 0.05 Å from its relaxed structure's. Any checks and tests that are quoted were made in another program, our DFT code, on like cells. On six nonmagnetic solutes in metals, the two programs' segregation energies differed on average by 0.005 eV (6%) in r²SCAN, and 0.006 (9%) in PBEsol and RPBE.", "segregation_energy_on_the_site_nearest_the_fault's_middle_eV": {"r2SCAN": -0.026, "PBEsol": -0.037, "RPBE": -0.017}, "agreement": "The methods agree on the sign. They span 0.02, or 75% of their mean size.", "sites": [{"height_ang": 0.0, "segregation_energy_eV": {"r2SCAN": -0.026, "PBEsol": -0.037, "RPBE": -0.017}, "r2SCAN": {"without_the_guest": {"stacking": "hexagonal", "neighbours_ang": "6 Ag at 2.904, 6 Ag at 2.909"}, "neighbours_ang": "6 Ag at 2.872, 6 Ag at 2.880", "move_off_the_site_ang": 0.0, "bader_charge_e": 0.0, "segregation_on_the_coarser_mesh_eV": -0.02}}, {"height_ang": -2.38, "segregation_energy_eV": {"r2SCAN": -0.005, "PBEsol": -0.016, "RPBE": 0.0}, "r2SCAN": {"without_the_guest": {"stacking": "cubic", "neighbours_ang": "9 Ag at 2.904, 3 Ag at 2.909"}, "neighbours_ang": "6 Ag at 2.875, 6 Ag at 2.878", "move_off_the_site_ang": 0.0, "bader_charge_e": 0.0, "segregation_on_the_coarser_mesh_eV": 0.003}}, {"height_ang": -4.75, "segregation_energy_eV": {"r2SCAN": 0.0}, "r2SCAN": {"without_the_guest": {"stacking": "cubic", "neighbours_ang": "12 Ag at 2.905"}, "neighbours_ang": "6 Ag at 2.873, 6 Ag at 2.878", "move_off_the_site_ang": 0.0, "bader_charge_e": 0.0, "segregation_on_the_coarser_mesh_eV": 0.005}}, {"height_ang": -7.12, "role": "the reference", "stands_at_eV": 0.0, "r2SCAN": {"without_the_guest": {"stacking": "cubic", "neighbours_ang": "12 Ag at 2.905"}, "neighbours_ang": "6 Ag at 2.873, 6 Ag at 2.877", "move_off_the_site_ang": 0.0, "bader_charge_e": 0.0}}], "clean_fault_r2SCAN": {"energy_mJ_per_m2": 9.3, "expansion_along_the_normal_ang": 0.01, "volume_for_each_site_ang3": 17.33}, "perfect_crystal_r2SCAN": {"space_group": "Fm-3m (225)", "unstrained_cell_to_which_the_indices_refer": {"a_ang": 4.106, "b_ang": 4.106, "c_ang": 4.106, "alpha": 90.0, "beta": 90.0, "gamma": 90.0}, "bulk_modulus_at_fixed_shape_and_sites_GPa": 103}, "structures_r2SCAN": {"about": "The atoms are those nearest the guest, in Å from it, with z along the fault's normal.", "cell_ang": [[8.711, -5.029, 0.0], [0.0, 10.058, 0.0], [0.0, 0.0, 33.229]], "at_a_height_of_0.0_ang": ["Si 0.000 0.000 0.000", "Ag 1.436 0.829 -2.345", "Ag 1.436 0.829 2.345", "Ag 0.000 -1.658 -2.345", "Ag 0.000 -1.658 2.345", "Ag -1.436 0.829 -2.345", "Ag -1.436 0.829 2.345", "Ag 1.436 2.496 0.000", "Ag 2.880 -0.004 0.000", "Ag -1.444 -2.492 0.000", "Ag 1.444 -2.492 0.000", "Ag -2.880 -0.004 0.000", "Ag -1.436 2.496 0.000", "Ag -2.919 -1.685 -2.382", "Ag -2.919 -1.685 2.382", "Ag 2.919 -1.685 -2.382", "Ag 2.919 -1.685 2.382", "Ag 0.000 3.370 -2.382", "Ag 0.000 3.370 2.382", "Ag -1.450 -0.837 -4.735", "Ag -1.450 -0.837 4.735", "Ag 1.450 -0.837 -4.735", "Ag 1.450 -0.837 4.735", "Ag 0.000 1.674 -4.735", "Ag 0.000 1.674 4.735", "Ag 2.896 3.350 -2.372", "Ag 2.896 3.350 2.372", "Ag 4.349 0.833 -2.372", "Ag 4.349 0.833 2.372", "Ag -1.453 -4.183 -2.372"], "at_the_reference": ["Si 0.000 0.000 0.000", "Ag 1.436 0.829 -2.345", "Ag 0.000 -1.658 -2.345", "Ag -1.436 0.829 -2.345", "Ag -1.436 -0.829 2.346", "Ag 1.436 -0.829 2.346", "Ag 0.000 1.658 2.346", "Ag 1.439 2.492 0.000", "Ag 2.877 0.000 0.000", "Ag -1.439 -2.492 0.000", "Ag 1.439 -2.492 0.000", "Ag -2.877 0.000 0.000", "Ag -1.439 2.492 0.000", "Ag -2.918 -1.684 -2.380", "Ag 2.918 -1.684 -2.380", "Ag 0.000 3.369 -2.380", "Ag 2.918 1.685 2.382", "Ag 0.000 -3.369 2.382", "Ag -2.918 1.685 2.382", "Ag 2.896 3.349 -2.365", "Ag 4.348 0.833 -2.365", "Ag -1.453 -4.182 -2.365", "Ag 1.453 -4.182 -2.365", "Ag -4.348 0.833 -2.365", "Ag -2.896 3.349 -2.365", "Ag -4.348 -0.833 2.367", "Ag -2.895 -3.349 2.367", "Ag 2.895 -3.349 2.367", "Ag 4.348 -0.833 2.367", "Ag -1.453 4.182 2.367"]}, "run_times": ["r²SCAN relaxation of the perfect crystal, in VASP (1 atoms): 360 s on 16 vCPUs (AMD EPYC).", "r²SCAN relaxation of a fault, with single points of it and of the perfect crystal, in VASP (14 atoms): 1,988 s on 32 vCPUs (AMD EPYC).", "a search of a guest's sites and forms on the learned potential PET-MAD (168 atoms): 47 s on 16 vCPUs (AMD EPYC).", "r²SCAN runs of the wide cell without a guest, in VASP, 2 runs (168 atoms): 4,206 to 20,328 s each on 32 vCPUs (AMD EPYC, Intel Xeon).", "r²SCAN relaxation and single point of a guest at one site, in VASP, 4 runs (168 atoms): 6,966 to 14,309 s each on 32 vCPUs (AMD EPYC, Intel Xeon).", "PBEsol search for the perfect crystal's volume, in VASP (1 atoms): 79 s on 16 vCPUs (AMD EPYC).", "PBEsol single points on r²SCAN's structures, in VASP, 3 runs (168 atoms): 5,093 to 8,154 s each on 32 vCPUs (AMD EPYC, Intel Xeon).", "RPBE search for the perfect crystal's volume, in VASP (1 atoms): 108 s on 16 vCPUs (AMD EPYC).", "RPBE single points on r²SCAN's structures, in VASP, 3 runs (168 atoms): 4,848 to 7,205 s each on 32 vCPUs (Intel Xeon)."]}